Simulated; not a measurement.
{"formula": "Mg5InSn3", "space_group": "P6_3/mcm", "property": "Mössbauer parameters", "of": {"nucleus": "119Sn"}, "method": {"name": "r²SCAN", "program": "dft", "known_error": "In our tests its isomer shifts missed 27 measured ones by 0.12 mm/s on average, and its splittings were typically a quarter off, and too large for tin(II)."}, "notes": ["The parameters are for atoms at rest. Velocities are for the γ ray of 23.87 keV. The splitting has the sign of eQVzz, for the excited level's tabulated quadrupole moment Q of −132 mb (Stone, IAEA, INDC(NDS)-0833, 2021).", "The isomer shift is against CaSnO₃ or SnO₂, from the density at the nucleus by a straight line that is fitted to the measured shifts of 27 sites. How well it ranks similar crystals hasn't been tested.", "Spin–orbit coupling is left out, which can move the gradients at and beside In and Sn. In our tests it moved some heavy elements' by next to nothing, and Bi's in Bi₂Se₃ by over half.", "The remaining notes are on the crystal's structure and ground state.", "r²SCAN puts grey tin, the reference for Sn, about 0.1 eV per atom too far below white tin, the metal (against the real difference in Mehl et al., arXiv:2010.07168). So a metal's formation energy can be about 0.1 eV too high for each Sn atom, as our fit to measured intermetallics also finds, with a wide scatter. That changes its energy above the hull only where elemental Sn is a competing phase."], "structure": {"cell": {"a": 8.858, "c": 6.16}, "sites": [["Mg", "4d", "1/3", "2/3", 0], ["Mg", "6g", 0.3015, 0, 0.25], ["In", "2b", 0, 0, 0], ["Sn", "6g", 0.6292, 0, 0.25]], "relaxed_in": "r²SCAN", "starting_structure": "a calculated one from the Alexandria database"}, "values": {"sites": {"Sn": {"isomer_shift_mm_per_s": 2.27, "quadrupole_splitting_mm_per_s": 0.73, "Vzz_1e21_V_per_m2": -8.68, "asymmetry": 0.3, "Vzz_axis": "at right angles to c"}}}, "ground_state": {"method": "r²SCAN", "program": "dft", "energy_above_hull_meV_per_atom": 132, "magnetic_order": "none"}, "notes_on_the_results": {"notes": ["By Löwdin's projections, Sn's valence shell holds 1.78 s and 3.77 p electrons, of which the p orbital along the axis of Vzz holds 1.43 electrons, and the two across it 1.17 each on average. These counts move charge from anions to cations, so they compare only between sites with like neighbours, and to about 0.03 electron. In our tests such counts followed large changes of a gradient, but not always those of about 10%. In a few test crystals an s electron was worth about +3.6 mm/s of shift, and a p electron −0.4."]}, "run_times": {"this_property": ["r²SCAN single point with electric field gradients, 2 runs (18 atoms): 8 s (288 k-points) and 10 s (539 k-points) on 16 vCPUs (AMD EPYC).", "r²SCAN single point (18 atoms, 288 k-points): 14 s on 16 vCPUs (AMD EPYC).", "Together these used 8.5 vCPU-minutes."]}}